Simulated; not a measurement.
{"formula": "Ni2HfGa", "space_group": "Fm-3m", "property": "relaxed structure and ground state", "method": {"name": "r²SCAN", "program": "VASP 6.6.1", "in_general": "The crystal is relaxed with density functional theory in VASP, a plane-wave PAW code, using r²SCAN, a meta-GGA functional, with spin. DFT starts from a learned potential's guess (PET-MAD or PET-OMat) where that lies near the starting structure, and from the starting structure too where the guess goes far. A few collinear magnetic orders are tried wherever a moment survives, and the relaxation keeps the starting symmetry unless such an order lowers it. All this is at 0 K, for perfectly ordered crystals, without zero-point energy, spin–orbit coupling, a Hubbard U or long-range dispersion forces. VASP gives the energies, forces and stresses, and our own optimiser moves the atoms and the cell, with the stress corrected for the finite cutoff.", "caveats": ["In tests, the formation energies of hafnium's oxides and nitrides differed by up to 0.07 eV per atom between programs that used the same functional."]}, "structure": {"cell": {"a": 6.016}, "sites": [["Ni", "8c", 0.25, 0.25, 0.25], ["Hf", "4a", 0, 0, 0], ["Ga", "4b", 0.5, 0.5, 0.5]], "relaxed_in": "r²SCAN", "starting_structure": "a measured one from the Crystallography Open Database", "before_relaxation": {"space_group": "Fm-3m", "cell": {"a": 6.045}, "sites": [["Ni", "8c", 0.25, 0.25, 0.25], ["Hf", "4a", 0, 0, 0], ["Ga", "4b", 0.5, 0.5, 0.5]]}}, "values": {"volume_Å3_per_atom": 13.61, "density_g_per_cm3": 11.15, "formation_energy_eV_per_atom": -0.562, "cohesive_energy_eV_per_atom": 5.19, "band_gap_eV": 0.0, "magnetic_order": "none"}, "measured": ["Measured at an unlisted temperature: a = 6.045 Å (Materials Letters 1, 90, 1983; COD 1523077). The relaxed volume is 1.4% smaller."], "notes_on_the_results": {"notes": ["Relaxed Ni₂HfGa: space group Fm-3m, 4 atoms in the primitive cell, 13.61 Å³ per atom, 11.15 g/cm³", "Neighbours: Ni has 4 Ga at 2.60 Å, 4 Hf at 2.60 Å and 6 Ni at 3.01 Å. Hf has 8 Ni at 2.60 Å and 6 Ga at 3.01 Å. Ga has 8 Ni at 2.60 Å and 6 Hf at 3.01 Å.", "Formation energy: −0.562 eV per atom, from ferromagnetic fcc Ni (space group Fm-3m), hcp Hf (space group P6_3/mmc) and α-Ga (space group Cmce).", "Cohesive energy: 5.19 eV per atom, from free atoms. The elements' own are Ni 4.63, Hf 6.43, Ga 2.84. These all leave out spin–orbit coupling, which usually lowers a free atom's energy more than a bound one's, and so would probably lower the crystal's cohesive energy.", "Magnetism: no moments. No lower state came from starting with parallel or opposed spins. The first, coarse run had moments, which died in the relaxation.", "Band gap (r²SCAN): none, so it is a metal. The density of states at the Fermi level, averaged over about 0.1 eV, is 0.68 per eV per atom."]}, "run_times": {"this_calculation": ["VASP, r²SCAN single point, 11 runs (light settings): from 36 s (4 atoms, 432 k-points) to 46 min (8 atoms, 256 k-points, spin-polarised) on 4 vCPUs (AMD EPYC), summing to 78 min.", "The learned potential PET-OMat, finite-difference Hessian to precondition DFT's relaxation, 3 runs (4 atoms): 8 to 10 s each on 4 vCPUs (AMD EPYC), summing to 27 s.", "VASP, r²SCAN relaxation, 2 runs (4 atoms, 7×7×7 k-mesh, spin-polarised, 2 steps): 2.3 to 3.5 min each on 4 vCPUs (AMD EPYC).", "VASP, r²SCAN relaxation (4 atoms, 2,000 k-points, 2 steps): 2.1 min on 16 vCPUs (AMD EPYC).", "VASP, r²SCAN single point with band energies (4 atoms, 9×9×9 k-mesh, bands at 83 k-points): 2.8 min on 4 vCPUs (AMD EPYC).", "Together these used 6.4 vCPU-hours."]}}